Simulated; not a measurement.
{"formula": "TlV2SbO8", "space_group": "Pnma", "property": "orbital make-up of the electronic states", "method": {"name": "r²SCAN, with Löwdin's projections of the states", "program": "our DFT code", "known_error": "In our tests on 61 crystals, our DFT code and VASP agreed within 0.05 eV on a centre and 1 point on a share nine times in ten, but another choice of orbitals often changes a share by 10 to 60% of itself, and typically moves a centre by 0.1 eV, or by 0.3 for an early metal's d and 0.7 for a metal's p."}, "notes": ["Our DFT code projects the states on free atoms' orbitals, made orthogonal by Löwdin's method, and our own script averages over energy, so counts and shares are approximate.", "A shell's centre is the mean energy of the middle 80% of its filled states, over all its element's atoms, and its marks are the means around their 10% and 90% points. Its count includes its share of the bonds, so a formally empty shell has one too.", "What a shell has below the lowest energy that is counted, as in the 2s bands of N, O and F, is left out, so its count can be short.", "Energies are from the valence-band top, and states are counted down to −12 eV, or −17 for Tl 6s and Sb 5s. A shell may have gaps between its marks, so its centre is a mean and needn't be a level. Weight in a distant band can pull a mark far out, and the centre too.", "The shares of the highest filled and the lowest empty state are means over any states that are degenerate with them. Those within 0.3 eV can differ, since a flatter band nearby can outweigh that state.", "The rest of the states lies in shells that aren't named, such as most elements' outer s, or in no orbital, as between the atoms. Most metals' empty p shells aren't projected on, so their neighbours' counts and shares take in part of that weight.", "These states are calculated without spin–orbit coupling, which would split Sb 5p and Tl 6p.", "The remaining notes are on the crystal's structure and ground state.", "A measured crystal that otherwise matches it is reported with a distortion to a lower symmetry, which the calculated one lacks.", "In our tests on thirteen oxides of pentavalent V, the gap in r²SCAN was from 13% narrower than the measured one to 30% wider, and more often wider."], "structure": {"cell": {"a": 14.81, "b": 5.572, "c": 8.777}, "sites": [["Tl", "4c", 0.1116, 0.25, 0.0685], ["V", "4c", 0.2179, 0.25, 0.483], ["V", "4c", 0.4776, 0.25, 0.7947], ["Sb", "4c", 0.3752, 0.25, 0.1726], ["O", "4c", 0.1323, 0.25, 0.3714], ["O", "4c", 0.3163, 0.25, 0.374], ["O", "4c", 0.3922, 0.25, 0.6807], ["O", "4c", 0.4441, 0.25, 0.9817], ["O", "8d", 0.0426, 0.5035, 0.7533], ["O", "8d", 0.2117, 0.5084, 0.5979]], "relaxed_in": "r²SCAN", "starting_structure": "a measured one from the Crystallography Open Database"}, "values": {"filled_shells": {"Tl 6s": {"electrons_per_atom": 1.9, "centre_eV": -1.58, "lower_mark_eV": -4.0, "upper_mark_eV": 0.0}, "Tl 6p": {"electrons_per_atom": 0.4, "centre_eV": -2.34, "lower_mark_eV": -3.5, "upper_mark_eV": -0.6}, "V 3d": {"electrons_per_atom": 2.9, "centre_eV": -2.9, "lower_mark_eV": -4.8, "upper_mark_eV": -1.3}, "Sb 5s": {"electrons_per_atom": 0.6, "centre_eV": -7.91, "lower_mark_eV": -8.0, "upper_mark_eV": -7.2}, "Sb 5p": {"electrons_per_atom": 1.0, "centre_eV": -4.87, "lower_mark_eV": -5.1, "upper_mark_eV": -3.0}, "O 2p": {"electrons_per_atom": 4.8, "centre_eV": -2.03, "lower_mark_eV": -4.7, "upper_mark_eV": -0.4}}, "shares_within_0.3_eV_of_the_valence_band_top_percent": {"O 2p": 76, "Tl 6s": 18, "V 3d": 3, "Tl 6p": 1, "the rest": 2}, "shares_within_0.3_eV_of_the_conduction_band_bottom_percent": {"V 3d": 56, "O 2p": 20, "Sb 5s": 13, "Sb 5p": 1, "Tl 6p": 1, "the rest": 9}, "shares_of_the_highest_filled_state_percent": {"O 2p": 64, "Tl 6s": 27, "V 3d": 4, "Tl 6p": 1, "the rest": 3}, "shares_of_the_lowest_empty_state_percent": {"V 3d": 56, "O 2p": 19, "Sb 5s": 14, "Tl 6p": 1, "Sb 5p": 1, "the rest": 11}}, "ground_state": {"method": "r²SCAN", "program": "our DFT code", "energy_above_hull_meV_per_atom": 0, "magnetic_order": "none"}, "notes_on_the_results": {"notes": ["The remaining notes are on the crystal's structure and ground state.", "The crystal's relaxation began in space group P2_1/c with 48 atoms in the primitive cell, and ended within 0.03 Å of the higher symmetry of space group Pnma."]}, "run_times": {"this_property": ["Our DFT code, r²SCAN single point with density of states (48 atoms, 45 k-points, 280-point k-mesh for the density of states): 2.6 min on 16 vCPUs (AMD EPYC)."]}}